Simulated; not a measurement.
{"formula": "Ba3Mn2IrO9", "space_group": "R-3m", "property": "relaxed structure and formation energy", "method": {"name": "r²SCAN+U (U = 1.7 eV on Mn)", "program": "The DFT code, and the DFT code for spin–orbit coupling, in r²SCAN's locally collinear form", "known_error": "On oxides and halides with a U in our tests, it missed measured formation enthalpies by 0.03 eV per atom and volumes by 1% on average. Its competing phases and elements may have used any of our builds. Put on one zero, their energies agreed within 0.13 meV per atom in nine of ten, but about one magnetic run in fifty ended in another state."}, "notes": ["A learned potential took the relaxation's first steps, and DFT finished it. No distortion of lower symmetry was looked for, except any that an order of spins or orbitals brings, so the crystal may be unstable against one.", "The values with spin–orbit coupling rest on a further run, with no atom moved and the spins started along c. All the others leave it out.", "The hull is built from a list of measured and predicted phases of these elements, in the same method. Most of those were relaxed by a learned potential and then loosely by DFT, which in a few left the potential's cell as it was.", "The energies of the metals with a U, and of O₂, F₂ and Cl₂, each have a shift that is fitted to measured formation enthalpies.", "A label such as Ba1 counts that element's sites, in the structure's order.", "The formation energy is relative to bcc Ba, Mn's fitted energy, fcc Ir and O₂'s fitted energy.", "Our list of phases has no other structure of this formula, so none was compared.", "The relaxed crystal is itself among the listed phases, one from the Materials Project.", "Its gap is called direct or indirect in the zone of the magnetic cell, which is twice as large as the crystal's primitive cell and folds its bands.", "Its two gaps alone don't show whether spin–orbit coupling has inverted the bands.", "The magnetic orders were compared without spin–orbit coupling, which is strong on Ir, and can change which is lowest.", "r²SCAN+U can choose the wrong magnetic order, or give one to a crystal that really has none."], "caution": "Some of these results are doubtful; see the notes after them.", "values": {"formation_energy_eV_per_atom": -2.305, "energy_above_hull_meV_per_atom": 25, "band_gap_eV": 0.25, "gap_is_direct": false, "least_direct_gap_eV": 0.34, "density_g_per_cm3": 7.07, "volume_Å3_per_atom": 13.44, "magnetic_order": "antiferromagnetic", "kind_of_order_is_decided_in_this_method": true, "net_moment_μB_per_formula_unit": 0.0, "formation_energy_with_spin_orbit_eV_per_atom": -2.315, "band_gap_with_spin_orbit_eV": 0.38, "dimensions_of_bonding": 3, "is_polar": false, "nearest_neighbours_Å": {"Mn–O": 1.92, "Ir–O": 2.0, "Ba–O": 2.84}, "neighbours": {"Ba1": "12 O (6 at 2.84 and 6 at 2.89 Å) [BaO₁₂ cuboctahedron]", "Ba2": "12 O (6 at 2.85, 3 at 2.91 and 3 at 3.13 Å) [BaO₁₂ anticuboctahedron]", "Mn": "6 O (3 at 1.92 and 3 at 1.94 Å) [MnO₆ octahedron, angles 82 to 95°]", "Ir": "6 O at 2.00 Å [IrO₆ octahedron, angles 79 to 101°]", "O1": "2 Mn at 1.92 Å (180° apart) and 4 Ba (2 at 2.84 and 2 at 2.91 Å)", "O2": "1 Mn at 1.94 Å, 1 Ir at 2.00 Å (Mn–O–Ir 83°) and 4 Ba (2 at 2.85, 1 at 2.89 and 1 at 3.13 Å)"}, "shortest_distances_of_other_pairs_Å": {"Mn–Ir": 2.61, "Ba–Mn": 3.4, "Ba–Ir": 3.49, "Mn–Mn": 3.84}, "lowest_mixture_of_other_formulas": [{"formula": "BaMnO3", "space_group": "P6_3/mmc", "share_of_atoms": 0.667, "formation_energy_eV_per_atom": -2.539, "structure_is_from": "the Materials Project"}, {"formula": "BaIrO3", "space_group": "Pnma", "share_of_atoms": 0.333, "formation_energy_eV_per_atom": -1.915, "structure_is_from": "our own calculations"}], "energy_above_that_mixture_meV_per_atom": 25}, "structure": {"cell": {"a": 5.675, "c": 21.682}, "sites": [["Ba", "3a", 0, 0, 0], ["Ba", "6c", 0, 0, 0.2226], ["Mn", "6c", 0, 0, 0.3796], ["Ir", "3b", 0, 0, 0.5], ["O", "9e", 0.5, 0, 0], ["O", "18h", 0.15, 0.85, 0.5623]], "relaxed_in": "r²SCAN+U (U = 1.7 eV on Mn)", "before_relaxation": {"source": "a calculated one from the Materials Project", "space_group": "R-3m", "cell": {"a": 5.842, "c": 22.035}, "sites": [["Ba", "3a", 0, 0, 0], ["Ba", "6c", 0, 0, 0.2202], ["Mn", "6c", 0, 0, 0.3779], ["Ir", "3b", 0, 0, 0.5], ["O", "9e", 0.5, 0, 0], ["O", "18h", 0.1531, 0.8469, 0.5557]]}}, "notes_on_the_results": {"notes": ["Through its 12 O, Ba1 shares faces with 8 Ba and 6 Mn, and corners with 6 Ba and 6 Ir. Through its 12 O, Ba2 shares faces with 7 Ba, 4 Mn and 3 Ir, and corners with 9 Ba and 3 Mn. Through its 6 O, Mn shares faces with 7 Ba and 1 Ir, and corners with 3 Ba and 3 Mn (Mn–O–Mn 180°). Through its 6 O, Ir shares faces with 6 Ba and 2 Mn, and corners with 6 Ba.", "The BaIrO₃ in the mixture lies 11 meV per atom below a measured form, which is in space group C2/m (COD 4124001).", "In its magnetic order, a distortion strains the crystal by up to 0.8% and shifts atoms by up to 0.04 Å, which is averaged out in the structure that is given. Before that averaging, Mn has 6 O at 1.90 to 1.96 Å; Ir has 6 O (4 at 1.98 and 2 at 2.03 Å).", "Occupations of the d shells' natural orbitals, out of 1 for each spin, with U = 1.7 eV on Mn: Mn, majority 0.99 × 3, 0.51, 0.50 and minority 0.31, 0.30, 0.15 × 2, 0.14.", "The electrons with a U may settle in several states, and this is the lowest that a search found in this cell.", "The crystal has moments on Ir, which has no U, and in our tests on such compounds so narrow a gap in r²SCAN+U was typically a seventh of HSE06's.", "That build's U acts on slightly different orbitals, and its runs started from the ground state's moments, but not from its filling of the orbitals. The two runs' gaps are 0.38 eV with the coupling and 0.27 eV without it. The gap with the coupling is given as it stands, so its difference from the ground state's own gap includes the change of PAW data. With the coupling, single spins ended up to 44° from their starting order and axis, so its changes include that.", "With spin–orbit coupling, Ir's spin density can point many ways within each atom, and r²SCAN has no unique form for that. The run with it takes the locally collinear form, which follows the spin's direction at each point. The gap and Ir's spin can depend strongly on that choice, and on the code. The projected form, which is the DFT code's default and takes only the spin along one axis, tends to give narrower gaps, and the multicollinear form wider ones. None is known to be the most accurate. We haven't tested this form's energies or densities of states against another code."]}, "run_times": {"relaxation_and_ground_state": ["The learned potential PET-OMat, first guess at the structure, which DFT may not use (15 atoms): 10 s on 4 vCPUs (AMD EPYC).", "r²SCAN+U single point, 33 runs: from 15 s (15 atoms, 108 k-points, light settings) to 71 s (15 atoms, 50 k-points, spin-polarised) on 4 vCPUs (AMD EPYC), summing to 18 min.", "r²SCAN+U single point, 38 runs (spin-polarised): from 9 s (15 atoms, 108 k-points, light settings) to 53 s (30 atoms, 120 k-points) on 16 vCPUs (AMD EPYC), summing to 13 min.", "r²SCAN+U search for the lowest filling of the orbitals, 3 runs (spin-polarised, light settings): from 48 s (15 atoms, 15 k-points) to 2.7 min (15 atoms, 16 k-points) on 4 vCPUs (AMD EPYC), summing to 4.9 min.", "r²SCAN+U relaxation, 18 runs (spin-polarised): from 18 s (30 atoms, 50 k-points, 5 steps) to 4.1 min (30 atoms, 108 k-points, 14 steps) on 16 vCPUs (AMD EPYC), summing to 21 min.", "r²SCAN+U single point, 2 runs (30 atoms, spin-polarised, light settings): 10 s (50 k-points) and 14 s (49 k-points) on 16 vCPUs (AMD EPYC).", "r²SCAN+U single point with band energies, 3 runs (30 atoms, 128 k-points, spin-polarised): from 41 s (bands at 11 k-points) to 71 s (bands at 120 k-points) on 16 vCPUs (AMD EPYC), summing to 2.7 min.", "r²SCAN+U single point with band energies (30 atoms, 36 k-points, bands at 15 k-points, spin-polarised): 20 s on 16 vCPUs (Intel Xeon).", "r²SCAN+U+SOC single point with band energies (30 atoms, 36 k-points, bands at 15 k-points, with a search for the band edges over many further k-points): 11 min on 16 vCPUs (Intel Xeon).", "Together these used 15 vCPU-hours."]}}